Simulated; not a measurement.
{"series": "The ions of ReO2X, in the gas", "what_changes": "the ligand X", "about": "These values are gathered from the members' own records, and the series may have further members that aren't given here. A pair of members is compared in the methods that have both. The methods disagree on it if two put it in opposite orders, each by more than any stated margin, and it's otherwise too close to tell if one is within that margin. Signs are counted likewise. A percentage is null where the mean size is within the margin. Agreement between methods doesn't show that they're right.", "quantities": [{"quantity": "the vertical ionisation energy, in eV", "methods_and_checks": ["Single points in PySCF, in a triple-zeta basis with diffuse functions (quadruple zeta for CCSD(T)), on ωB97X-D3(BJ) structures, with a shared spin–orbit shift and, unless the value is vertical, zero-point energy. A member may never have been made. The check that follows covers only the members that are marked as within it. On 24 measured vertical ionisation energies of transition metals' compounds (d⁰ and d¹⁰ halides and oxides, metallocenes and two carbonyls), ωB97M-V is off by a mean of 0.22 eV (2.3%), which passes the limit of 5% that was set beforehand, as do its trends."], "members": [{"member": "ReO2H (X = H)", "note": "The double hybrid lies 0.77 eV outside the other functionals' range for this value. Either side may be wrong, as where one determinant describes a species badly. In the reference determinant of CCSD(T), ReO2H⁺ at the neutral's structure is a mixture of spins (⟨S²⟩ is 1.09, against 0.75 for a pure doublet), which makes CCSD(T) and B2GP-PLYP-D3(BJ) less sure. Its own record has more doubts.", "ωB97M-V": 10.45, "PBE0-D3(BJ)": 10.4, "r²SCAN-D4": 10.26, "B2GP-PLYP-D3(BJ)": 11.22, "CCSD(T)": 10.26}, {"member": "ReO2Me (X = Me)", "note": "It's within the check.", "ωB97M-V": 9.35, "PBE0-D3(BJ)": 9.15, "r²SCAN-D4": 9.0, "B2GP-PLYP-D3(BJ)": 9.28, "CCSD(T)": 9.19}, {"member": "ReO2F (X = F)", "note": "In the reference determinant of B2GP-PLYP-D3(BJ), ReO2F⁺ at the neutral's structure is a mixture of spins (⟨S²⟩ is 1.19, against 0.75 for a pure doublet), which makes B2GP-PLYP-D3(BJ) less sure.", "ωB97M-V": 10.45, "PBE0-D3(BJ)": 10.28, "r²SCAN-D4": 10.11, "B2GP-PLYP-D3(BJ)": 10.9, "CCSD(T)": 10.29}, {"member": "ReO2Cl (X = Cl)", "note": "In the reference determinant of B2GP-PLYP-D3(BJ), ReO2Cl⁺ at the neutral's structure is a mixture of spins (⟨S²⟩ is 1.11, against 0.75 for a pure doublet), which makes B2GP-PLYP-D3(BJ) less sure.", "ωB97M-V": 10.08, "PBE0-D3(BJ)": 9.88, "r²SCAN-D4": 9.71, "B2GP-PLYP-D3(BJ)": 10.39, "CCSD(T)": 9.91}, {"member": "ReO2Br (X = Br)", "note": "In the reference determinant of B2GP-PLYP-D3(BJ), ReO2Br⁺ at the neutral's structure is a mixture of spins (⟨S²⟩ is 1.07, against 0.75 for a pure doublet), which makes B2GP-PLYP-D3(BJ) less sure.", "ωB97M-V": 9.9, "PBE0-D3(BJ)": 9.67, "r²SCAN-D4": 9.5, "B2GP-PLYP-D3(BJ)": 10.1, "CCSD(T)": 9.7}, {"member": "ReO2(NH2) (X = NH2, amido)", "ωB97M-V": 9.19, "PBE0-D3(BJ)": 9.0, "r²SCAN-D4": 8.84, "B2GP-PLYP-D3(BJ)": 9.01, "CCSD(T)": 8.99}, {"member": "ReO2(NMe2) (X = NMe2, dimethylamido)", "note": "In the reference determinant of B2GP-PLYP-D3(BJ), ReO2(NMe2)⁺ at the neutral's structure is a mixture of spins (⟨S²⟩ is 1.00, against 0.75 for a pure doublet), which makes B2GP-PLYP-D3(BJ) less sure.", "ωB97M-V": 8.55, "PBE0-D3(BJ)": 8.32, "r²SCAN-D4": 8.16, "B2GP-PLYP-D3(BJ)": 8.46, "CCSD(T)": 8.38}, {"member": "ReO2(OH) (X = OH, hydroxo)", "note": "In the reference determinant of B2GP-PLYP-D3(BJ), ReO2(OH)⁺ at the neutral's structure is a mixture of spins (⟨S²⟩ is 1.01, against 0.75 for a pure doublet), which makes B2GP-PLYP-D3(BJ) less sure.", "ωB97M-V": 9.78, "PBE0-D3(BJ)": 9.59, "r²SCAN-D4": 9.42, "B2GP-PLYP-D3(BJ)": 9.91, "CCSD(T)": 9.59}, {"member": "ReO2(OMe) (X = OMe, methoxo)", "note": "In the reference determinant of B2GP-PLYP-D3(BJ), ReO2(OMe)⁺ at the neutral's structure is a mixture of spins (⟨S²⟩ is 0.93, against 0.75 for a pure doublet), which makes B2GP-PLYP-D3(BJ) less sure.", "ωB97M-V": 9.37, "PBE0-D3(BJ)": 9.15, "r²SCAN-D4": 8.97, "B2GP-PLYP-D3(BJ)": 9.33, "CCSD(T)": 9.18}], "agreement": {"margin": 0.05, "all methods": {"on_each_member's_sign": {"agree": 9, "disagree": 0}, "on_each_pair's_order": {"agree": 34, "disagree": 0, "too_close_to_tell": 2}}, "PBE0-D3(BJ) against ωB97M-V": {"on_each_member's_sign": {"agree": 9, "disagree": 0}, "on_each_pair's_order": {"agree": 34, "disagree": 0, "too_close_to_tell": 2}, "mean_difference": -0.187, "mean_absolute_difference_as_percent_of_the_mean_size": 1.9, "mean_absolute_difference_in_changes_between_members_as_percent_of_their_mean_size": 7.3}, "r²SCAN-D4 against ωB97M-V": {"on_each_member's_sign": {"agree": 9, "disagree": 0}, "on_each_pair's_order": {"agree": 34, "disagree": 0, "too_close_to_tell": 2}, "mean_difference": -0.35, "mean_absolute_difference_as_percent_of_the_mean_size": 3.6, "mean_absolute_difference_in_changes_between_members_as_percent_of_their_mean_size": 8.4}, "B2GP-PLYP-D3(BJ) against ωB97M-V": {"on_each_member's_sign": {"agree": 9, "disagree": 0}, "on_each_pair's_order": {"agree": 34, "disagree": 0, "too_close_to_tell": 2}, "mean_difference": 0.164, "mean_absolute_difference_as_percent_of_the_mean_size": 2.6, "mean_absolute_difference_in_changes_between_members_as_percent_of_their_mean_size": 48.0}, "CCSD(T) against ωB97M-V": {"on_each_member's_sign": {"agree": 9, "disagree": 0}, "on_each_pair's_order": {"agree": 34, "disagree": 0, "too_close_to_tell": 2}, "mean_difference": -0.181, "mean_absolute_difference_as_percent_of_the_mean_size": 1.9, "mean_absolute_difference_in_changes_between_members_as_percent_of_their_mean_size": 2.5}}}, {"quantity": "the adiabatic ionisation energy, in eV", "methods_and_checks": ["Single points in PySCF, in a triple-zeta basis with diffuse functions (quadruple zeta for CCSD(T)), on ωB97X-D3(BJ) structures, with a shared spin–orbit shift and, unless the value is vertical, zero-point energy. A member may never have been made. Each ion has the lowest form that any start reached. Other isomers weren't searched for, and may lie lower. The check that follows covers only the members that are marked as within it. On 23 measured adiabatic ionisation energies of transition metals' compounds (small oxides, carbonyls, Cp compounds and three monofluorides), ωB97M-V is off by a mean of 0.22 eV (2.9%), which passes the limit of 5% that was set beforehand, as do its trends."], "members": [{"member": "ReO2H (X = H)", "note": "The singlet of ReO2H lies too close to its triplet to be sure of its spin.", "ωB97M-V": 9.49, "PBE0-D3(BJ)": 9.4, "r²SCAN-D4": 9.26, "B2GP-PLYP-D3(BJ)": 9.1, "CCSD(T)": 9.29}, {"member": "ReO2Me (X = Me)", "ωB97M-V": 9.07, "PBE0-D3(BJ)": 8.84, "r²SCAN-D4": 8.7, "B2GP-PLYP-D3(BJ)": 8.76, "CCSD(T)": 8.94}, {"member": "ReO2F (X = F)", "ωB97M-V": 10.29, "PBE0-D3(BJ)": 10.1, "r²SCAN-D4": 9.93, "B2GP-PLYP-D3(BJ)": 10.19, "CCSD(T)": 10.18}, {"member": "ReO2Cl (X = Cl)", "ωB97M-V": 9.93, "PBE0-D3(BJ)": 9.7, "r²SCAN-D4": 9.54, "B2GP-PLYP-D3(BJ)": 9.72, "CCSD(T)": 9.8}, {"member": "ReO2Br (X = Br)", "ωB97M-V": 9.75, "PBE0-D3(BJ)": 9.51, "r²SCAN-D4": 9.34, "B2GP-PLYP-D3(BJ)": 9.5, "CCSD(T)": 9.62}, {"member": "ReO2(NH2) (X = NH2, amido)", "ωB97M-V": 9.08, "PBE0-D3(BJ)": 8.88, "r²SCAN-D4": 8.74, "B2GP-PLYP-D3(BJ)": 8.85, "CCSD(T)": 8.95}, {"member": "ReO2(NMe2) (X = NMe2, dimethylamido)", "ωB97M-V": 8.46, "PBE0-D3(BJ)": 8.25, "r²SCAN-D4": 8.1, "B2GP-PLYP-D3(BJ)": 8.34, "CCSD(T)": 8.34}, {"member": "ReO2(OH) (X = OH, hydroxo)", "ωB97M-V": 9.58, "PBE0-D3(BJ)": 9.38, "r²SCAN-D4": 9.22, "B2GP-PLYP-D3(BJ)": 9.38, "CCSD(T)": 9.47}, {"member": "ReO2(OMe) (X = OMe, methoxo)", "ωB97M-V": 9.16, "PBE0-D3(BJ)": 8.94, "r²SCAN-D4": 8.77, "B2GP-PLYP-D3(BJ)": 8.89, "CCSD(T)": 9.03}], "agreement": {"margin": 0.05, "all methods": {"on_each_member's_sign": {"agree": 9, "disagree": 0}, "on_each_pair's_order": {"agree": 33, "disagree": 0, "too_close_to_tell": 3}}, "PBE0-D3(BJ) against ωB97M-V": {"on_each_member's_sign": {"agree": 9, "disagree": 0}, "on_each_pair's_order": {"agree": 34, "disagree": 0, "too_close_to_tell": 2}, "mean_difference": -0.201, "mean_absolute_difference_as_percent_of_the_mean_size": 2.1, "mean_absolute_difference_in_changes_between_members_as_percent_of_their_mean_size": 6.9}, "r²SCAN-D4 against ωB97M-V": {"on_each_member's_sign": {"agree": 9, "disagree": 0}, "on_each_pair's_order": {"agree": 33, "disagree": 0, "too_close_to_tell": 3}, "mean_difference": -0.357, "mean_absolute_difference_as_percent_of_the_mean_size": 3.8, "mean_absolute_difference_in_changes_between_members_as_percent_of_their_mean_size": 8.1}, "B2GP-PLYP-D3(BJ) against ωB97M-V": {"on_each_member's_sign": {"agree": 9, "disagree": 0}, "on_each_pair's_order": {"agree": 34, "disagree": 0, "too_close_to_tell": 2}, "mean_difference": -0.231, "mean_absolute_difference_as_percent_of_the_mean_size": 2.5, "mean_absolute_difference_in_changes_between_members_as_percent_of_their_mean_size": 16.4}, "CCSD(T) against ωB97M-V": {"on_each_member's_sign": {"agree": 9, "disagree": 0}, "on_each_pair's_order": {"agree": 35, "disagree": 0, "too_close_to_tell": 1}, "mean_difference": -0.132, "mean_absolute_difference_as_percent_of_the_mean_size": 1.4, "mean_absolute_difference_in_changes_between_members_as_percent_of_their_mean_size": 3.8}}}, {"quantity": "the adiabatic electron affinity, in eV", "methods_and_checks": ["Single points in PySCF, in a triple-zeta basis with diffuse functions (quadruple zeta for CCSD(T)), on ωB97X-D3(BJ) structures, with a shared spin–orbit shift and, unless the value is vertical, zero-point energy. A member may never have been made. Each ion has the lowest form that any start reached. Other isomers weren't searched for, and may lie lower. The check that follows covers only the members that are marked as within it. On 36 measured adiabatic electron affinities of transition metals' compounds (mostly oxides and carbonyls, with only two halides), ωB97M-V is off by a mean of 0.20 eV (9.8%), which passes the limit of 12% that was set beforehand, as do its trends."], "members": [{"member": "ReO2H (X = H)", "note": "The singlet of ReO2H lies too close to its triplet to be sure of its spin.", "ωB97M-V": 2.59, "PBE0-D3(BJ)": 2.42, "r²SCAN-D4": 2.39, "B2GP-PLYP-D3(BJ)": 2.46, "CCSD(T)": 2.52}, {"member": "ReO2Me (X = Me)", "ωB97M-V": 2.17, "PBE0-D3(BJ)": 2.08, "r²SCAN-D4": 1.99, "B2GP-PLYP-D3(BJ)": 1.97, "CCSD(T)": 2.09}, {"member": "ReO2F (X = F)", "ωB97M-V": 2.25, "PBE0-D3(BJ)": 2.19, "r²SCAN-D4": 2.12, "B2GP-PLYP-D3(BJ)": 2.04, "CCSD(T)": 2.12}, {"member": "ReO2Cl (X = Cl)", "ωB97M-V": 2.53, "PBE0-D3(BJ)": 2.46, "r²SCAN-D4": 2.38, "B2GP-PLYP-D3(BJ)": 2.29, "CCSD(T)": 2.39}, {"member": "ReO2Br (X = Br)", "ωB97M-V": 2.59, "PBE0-D3(BJ)": 2.5, "r²SCAN-D4": 2.42, "B2GP-PLYP-D3(BJ)": 2.33, "CCSD(T)": 2.45}, {"member": "ReO2(NH2) (X = NH2, amido)", "ωB97M-V": 1.62, "PBE0-D3(BJ)": 1.54, "r²SCAN-D4": 1.45, "B2GP-PLYP-D3(BJ)": 1.41, "CCSD(T)": 1.52}, {"member": "ReO2(NMe2) (X = NMe2, dimethylamido)", "ωB97M-V": 1.41, "PBE0-D3(BJ)": 1.31, "r²SCAN-D4": 1.21, "B2GP-PLYP-D3(BJ)": 1.13, "CCSD(T)": 1.26}, {"member": "ReO2(OH) (X = OH, hydroxo)", "ωB97M-V": 1.88, "PBE0-D3(BJ)": 1.82, "r²SCAN-D4": 1.76, "B2GP-PLYP-D3(BJ)": 1.69, "CCSD(T)": 1.79}, {"member": "ReO2(OMe) (X = OMe, methoxo)", "ωB97M-V": 1.71, "PBE0-D3(BJ)": 1.64, "r²SCAN-D4": 1.57, "B2GP-PLYP-D3(BJ)": 1.48, "CCSD(T)": 1.61}], "agreement": {"margin": 0.05, "all methods": {"on_each_member's_sign": {"agree": 9, "disagree": 0}, "on_each_pair's_order": {"agree": 32, "disagree": 1, "too_close_to_tell": 3}}, "PBE0-D3(BJ) against ωB97M-V": {"on_each_member's_sign": {"agree": 9, "disagree": 0}, "on_each_pair's_order": {"agree": 33, "disagree": 0, "too_close_to_tell": 3}, "mean_difference": -0.0878, "mean_absolute_difference_as_percent_of_the_mean_size": 4.2, "mean_absolute_difference_in_changes_between_members_as_percent_of_their_mean_size": 6.4}, "r²SCAN-D4 against ωB97M-V": {"on_each_member's_sign": {"agree": 9, "disagree": 0}, "on_each_pair's_order": {"agree": 33, "disagree": 0, "too_close_to_tell": 3}, "mean_difference": -0.162, "mean_absolute_difference_as_percent_of_the_mean_size": 7.8, "mean_absolute_difference_in_changes_between_members_as_percent_of_their_mean_size": 6.5}, "B2GP-PLYP-D3(BJ) against ωB97M-V": {"on_each_member's_sign": {"agree": 9, "disagree": 0}, "on_each_pair's_order": {"agree": 34, "disagree": 0, "too_close_to_tell": 2}, "mean_difference": -0.217, "mean_absolute_difference_as_percent_of_the_mean_size": 10.4, "mean_absolute_difference_in_changes_between_members_as_percent_of_their_mean_size": 9.4}, "CCSD(T) against ωB97M-V": {"on_each_member's_sign": {"agree": 9, "disagree": 0}, "on_each_pair's_order": {"agree": 34, "disagree": 0, "too_close_to_tell": 2}, "mean_difference": -0.111, "mean_absolute_difference_as_percent_of_the_mean_size": 5.3, "mean_absolute_difference_in_changes_between_members_as_percent_of_their_mean_size": 6.5}}}, {"quantity": "the peak of the total cross section for ionisation by electrons, in Å²", "methods_and_checks": ["The binary-encounter-Bethe (BEB) model, on PySCF's Hartree–Fock orbitals with its threshold moved to DFT's ionisation energy, or on G₀W₀'s levels from ωB97X-D3(BJ). Both have core potentials beyond Ne. On 1 measured peak cross section of a transition metal's compound, BEB on Hartree–Fock's levels is off by 0.30 Å² (2.0%), but that is too few to judge."], "members": [{"member": "ReO2H (X = H)", "note": "The singlet of ReO2H lies too close to its triplet to be sure of its spin.", "BEB on Hartree–Fock's levels": 6.93, "BEB on G₀W₀'s levels": 8.3}, {"member": "ReO2Me (X = Me)", "BEB on Hartree–Fock's levels": 9.63, "BEB on G₀W₀'s levels": 11.2}, {"member": "ReO2F (X = F)", "BEB on Hartree–Fock's levels": 7.33, "BEB on G₀W₀'s levels": 8.64}, {"member": "ReO2Cl (X = Cl)", "BEB on Hartree–Fock's levels": 9.21, "BEB on G₀W₀'s levels": 10.7}, {"member": "ReO2Br (X = Br)", "BEB on Hartree–Fock's levels": 9.95, "BEB on G₀W₀'s levels": 11.5}, {"member": "ReO2(NH2) (X = NH2, amido)", "BEB on Hartree–Fock's levels": 9.25, "BEB on G₀W₀'s levels": 10.8}, {"member": "ReO2(NMe2) (X = NMe2, dimethylamido)", "BEB on Hartree–Fock's levels": 13.9, "BEB on G₀W₀'s levels": 16.2}, {"member": "ReO2(OH) (X = OH, hydroxo)", "BEB on Hartree–Fock's levels": 8.34, "BEB on G₀W₀'s levels": 9.83}, {"member": "ReO2(OMe) (X = OMe, methoxo)", "BEB on Hartree–Fock's levels": 10.6, "BEB on G₀W₀'s levels": 12.5}], "agreement": {"BEB on G₀W₀'s levels against BEB on Hartree–Fock's levels": {"on_each_member's_sign": {"agree": 9, "disagree": 0}, "on_each_pair's_order": {"agree": 36, "disagree": 0}, "mean_difference": 1.61, "mean_absolute_difference_as_percent_of_the_mean_size": 17.1, "mean_absolute_difference_in_changes_between_members_as_percent_of_their_mean_size": 14.0}}}, {"quantity": "the mean static electronic polarisability, in Å³", "methods_and_checks": ["ωB97M-V without its VV10 term, in PySCF, with all electrons in x2c-TZVPPall and diffuse functions. The polarisability is the electronic part alone, from the dipole in small static fields. The check that follows covers only the members that are marked as within it. On 16 measured polarisabilities (of hydrides, halides, three metallocenes and OsO4), ωB97M-V is off by a mean of 0.31 Å³ (3.6%), which passes the limit of 6% that was set beforehand, as do its trends."], "members": [{"member": "ReO2H (X = H)", "note": "The singlet of ReO2H lies too close to its triplet to be sure of its spin.", "ωB97M-V": 6.49}, {"member": "ReO2Me (X = Me)", "ωB97M-V": 8.66}, {"member": "ReO2F (X = F)", "ωB97M-V": 6.41}, {"member": "ReO2Cl (X = Cl)", "ωB97M-V": 8.47}, {"member": "ReO2Br (X = Br)", "ωB97M-V": 9.54}, {"member": "ReO2(NH2) (X = NH2, amido)", "ωB97M-V": 8.03}, {"member": "ReO2(NMe2) (X = NMe2, dimethylamido)", "ωB97M-V": 12.0}, {"member": "ReO2(OH) (X = OH, hydroxo)", "ωB97M-V": 7.17}, {"member": "ReO2(OMe) (X = OMe, methoxo)", "ωB97M-V": 9.3}]}]}